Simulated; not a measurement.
{"formula": "ScNi9Al2", "space_group": "P4/mmm", "property": "Bader charges", "method": {"name": "r²SCAN, with Bader's analysis of the density", "program": "our DFT code", "known_error": "In our tests on over 100 crystals, our DFT code's and VASP's mean charges of an element differed by 0.01 e in the median, and by about 0.3 e at most, in perchlorates, where our DFT code's match a calculation with all the electrons."}, "notes": ["Sites are numbered by element in the order of the structure's list, and are given only where an element's atoms differ by 0.05 e or more.", "A Bader charge is not an oxidation state: in a salt it's usually smaller, and in an alloy it also counts how the atoms share the space.", "Our own script averages the atoms' charges, and gives any maximum of the density on a bond between two like atoms of a non-metal or metalloid to those atoms.", "Electrons between the atoms, as in an electride, count as an atom's unless the density has a maximum there."], "caution": "The crystal's structure or ground state is in some doubt; see the notes after the results.", "values": {"mean_charges_e": {"Sc": 1.5, "Ni": -0.62, "Al": 2.02}, "charges_of_unlike_sites_e": {"Ni1": -0.53, "Ni2": -0.73, "Ni3": -0.58, "Ni4": -0.6}, "mean_basin_volumes_Å3": {"Sc": 9.1, "Ni": 13.1, "Al": 5.1}}, "structure": {"cell": {"a": 3.591, "c": 10.629}, "sites": [["Sc", "1a", 0, 0, 0], ["Ni", "1c", 0.5, 0.5, 0], ["Ni", "2e", 0, 0.5, 0.5], ["Ni", "2h", 0.5, 0.5, 0.3384], ["Ni", "4i", 0, 0.5, 0.1784], ["Al", "2g", 0, 0, 0.3388]], "relaxed_in": "r²SCAN", "starting_structure": "a calculated one from the Alexandria database"}, "ground_state": {"method": "r²SCAN", "program": "our DFT code", "energy_above_hull_meV_per_atom": 12, "magnetic_order": "ferromagnetic"}, "notes_on_the_results": {"notes": ["The remaining notes are on the crystal's structure and ground state.", "DFT often gives a metal weak moments that the real one lacks, so this one's may not be real."]}, "run_times": {"this_property": ["Our DFT code, r²SCAN single point with Bader charges (12 atoms, 600 k-points, spin-polarised): 42 s on 16 vCPUs (AMD EPYC)."]}}